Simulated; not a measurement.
{"material": "amorphous In₅₄Sn₄₆ oxide", "family": "amorphous oxide semiconductors", "design": {"base": "Sn", "second": "In", "second_percent": 54, "third": null, "third_percent": 0, "fourth": null, "fourth_percent": 0}, "nominal_atomic_percent": {"In": 19.78, "O": 63.37, "Sn": 16.85}, "method": "One cell of this glass, which learned potentials quenched from the melt and DFT then relaxed. One cell's values scatter about the glass's. Springs kept the hot anions from pairing. So fast a quench leaves more disorder than a real glass has, and the composition may really crystallise or unmix. VASP then calculated the cells in r²SCAN+rVV10 at one k-point, without spin. A learned potential proposes how the ions follow a strain or a field, and directions in which it slides are pinned. That can leave one cell's modulus a fifth too high. The moduli are Voigt's averages, an upper bound. Neighbours are counted within 1.32 times the cation's usual distance to its three nearest anions, and their means are over the cations. The mean bond length averages each kind of bond's median. The formation energy is from the elements' crystals and molecules, with no correction. The electrons' responses are plain r²SCAN's. The spectrum is of independent electrons on a finer mesh, with the empty bands raised by HSE06's shift. Tauc's line is fitted where α is 30,000 to 200,000 per cm, and no gap is given where it ends well below the cells' lowest transitions. The index is at 633 nm, from ε∞ in a finite field, with that spectrum's dispersion.", "check_against_measurements": {"summary": "Against measurements on dense films and bulk glasses of oxides and oxynitrides, this method's mean error, and its root-mean-square error in a change, were: density 1% low and 5% (45 cases); Young's modulus 18% low and 21% (29 cases); index 1% high and 3% (34 cases); dielectric constant κ 3% low and 37% (76 cases); Tauc gap 13% low and 23% (31 cases, and 1 with no value). Over amorphous materials of all sorts, they were 1% high and 2% for 50 bond lengths, and 1% high and 13% for 53 coordination numbers. No formation energy or thermal conductivity was compared.", "properties": {"density": {"bar": "met", "least_change_taken_as_resolved": "12%"}, "Young's modulus": {"bar": "missed, with an error in a change of 21% (23% among films), against a bar of 11% and 64% for predicting no change", "least_change_taken_as_resolved": "26%"}, "refractive index": {"bar": "missed, with an error in a change of 4.1% among films, against a bar of 3.5% and 19% for predicting no change", "least_change_taken_as_resolved": "7%"}, "dielectric constant κ": {"bar": "missed, with an error in a change of 37% (45% among films), against a bar of 15% and 90% for predicting no change", "least_change_taken_as_resolved": "57%"}, "mean bond length": {"bar": "missed, with an error in a change of 2.7% among films, against a bar of 2% and 22% for predicting no change", "least_change_taken_as_resolved": "4%"}, "mean coordination number": {"bar": "missed, with an error in a change of 13% (15% among films), against a bar of 10% and 69% for predicting no change", "least_change_taken_as_resolved": "17%"}}}, "atoms_in_the_cell": {"In": 20, "O": 64, "Sn": 17}, "density_g_per_cm3": 6.641, "youngs_modulus_gpa": 111.468, "mean_coordination": 5.784, "mean_bond_length_angstrom": 2.118, "formation_energy_ev_per_atom": -1.759, "bulk_modulus_gpa": 100.571, "shear_modulus_gpa": 42.375, "failures": [], "structure_from_the_learned_potential": {"cubic_cell_side_angstrom": 11.038, "positions_angstrom": {"In": [[6.299, 7.849, 5.848], [0.221, 0.71, 5.578], [10.306, 4.145, 6.621], [5.318, 6.181, 0.297], [6.058, 9.369, 2.33], [1.465, 3.661, 3.645], [3.013, 2.171, 6.176], [9.319, 4.058, 2.826], [3.504, 9.762, 4.921], [6.721, 4.205, 5.704], [8.963, 6.444, 0.193], [3.206, 0.87, 2.628], [8.739, 9.207, 8.071], [0.97, 1.929, 9.073], [8.693, 9.724, 4.733], [5.095, 0.435, 7.751], [10.968, 6.612, 3.692], [7.273, 0.115, 10.256], [3.744, 6.63, 3.556], [9.509, 1.01, 1.914]], "O": [[4.043, 2.391, 7.939], [5.003, 0.024, 3.353], [9.698, 4.376, 0.339], [7.226, 8.33, 3.971], [7.609, 3.862, 9.298], [3.545, 6.487, 1.443], [6.29, 7.406, 7.955], [8.32, 2.276, 3.089], [10.842, 2.024, 10.858], [4.4, 8.52, 6.424], [5.667, 2.794, 4.43], [10.886, 8.833, 8.514], [11.012, 2.809, 2.304], [1.631, 3.8, 6.063], [6.965, 10.628, 8.119], [7.882, 4.843, 4.092], [7.117, 6.237, 10.327], [5.45, 2.144, 1.738], [8.853, 9.647, 10.128], [9.634, 10.63, 6.598], [3.39, 4.582, 4.023], [1.083, 7.793, 2.415], [4.332, 7.725, 10.13], [2.139, 7.884, 8.157], [10.752, 4.703, 4.398], [1.993, 1.716, 4.347], [1.957, 6.792, 4.731], [6.583, 7.501, 1.536], [8.223, 1.586, 0.336], [4.499, 8.498, 3.583], [9.325, 6.618, 9.049], [1.525, 9.884, 5.879], [9.104, 6.24, 2.304], [3.032, 2.902, 1.959], [5.907, 4.867, 7.531], [9.772, 2.237, 5.968], [3.642, 10.132, 8.695], [3.292, 0.482, 0.508], [8.895, 1.217, 8.809], [5.54, 1.476, 9.795], [8.428, 5.051, 6.743], [1.482, 1.058, 7.273], [7.38, 0.32, 5.228], [0.302, 5.997, 7.088], [10.367, 0.075, 3.797], [1.085, 5.201, 1.858], [2.283, 10.191, 3.196], [5.68, 10.017, 0.277], [2.237, 2.956, 10.419], [1.018, 10.871, 9.519], [1.996, 8.868, 0.026], [6.654, 2.309, 7.062], [1.329, 5.686, 10.197], [10.636, 3.51, 8.65], [7.716, 10.72, 2.571], [8.261, 8.312, 6.344], [4.868, 4.093, 10.423], [5.854, 5.107, 2.102], [5.691, 6.132, 4.718], [4.123, 0.408, 5.961], [10.795, 7.603, 10.989], [10.27, 8.486, 4.112], [10.734, 10.41, 1.295], [3.584, 5.71, 7.581]], "Sn": [[7.132, 6.431, 3.153], [0.687, 3.749, 0.512], [0.308, 6.856, 8.884], [8.283, 1.124, 6.908], [4.773, 3.674, 2.863], [1.675, 9.884, 7.858], [10.869, 9.607, 10.527], [4.103, 2.33, 0.084], [4.218, 7.504, 8.157], [5.719, 3.285, 8.711], [0.44, 9.605, 2.985], [9.145, 2.821, 9.999], [7.553, 5.797, 8.397], [1.725, 6.924, 0.742], [3.799, 9.709, 10.68], [2.129, 5.704, 6.347], [6.674, 1.198, 3.504]]}}, "structure_relaxed_by_dft": {"cubic_cell_side_angstrom": 11.011, "positions_angstrom": {"In": [[6.285, 7.803, 5.848], [0.219, 0.713, 5.562], [10.285, 4.139, 6.593], [5.301, 6.164, 0.294], [6.045, 9.345, 2.31], [1.452, 3.656, 3.636], [3.033, 2.164, 6.136], [9.291, 4.058, 2.783], [3.493, 9.725, 4.887], [6.719, 4.18, 5.682], [8.911, 6.484, 0.215], [3.176, 0.876, 2.611], [8.715, 9.133, 8.071], [1.0, 1.947, 9.032], [8.667, 9.69, 4.737], [5.099, 0.421, 7.726], [10.936, 6.592, 3.703], [7.267, 0.11, 10.245], [3.721, 6.609, 3.561], [9.489, 1.009, 1.924]], "O": [[4.026, 2.383, 7.918], [4.979, 0.033, 3.317], [9.667, 4.396, 0.34], [7.189, 8.32, 3.963], [7.599, 3.846, 9.24], [3.532, 6.434, 1.445], [6.265, 7.405, 7.962], [8.296, 2.279, 3.1], [10.835, 2.028, 10.816], [4.36, 8.445, 6.37], [5.628, 2.78, 4.426], [10.865, 8.821, 8.486], [10.986, 2.796, 2.286], [1.628, 3.78, 6.068], [6.964, 10.575, 8.1], [7.862, 4.825, 4.072], [7.094, 6.195, 10.302], [5.465, 2.161, 1.716], [8.84, 9.622, 10.125], [9.615, 10.586, 6.594], [3.38, 4.556, 4.029], [1.1, 7.771, 2.44], [4.312, 7.707, 10.124], [2.127, 7.868, 8.158], [10.711, 4.678, 4.392], [1.984, 1.714, 4.328], [1.95, 6.764, 4.748], [6.611, 7.483, 1.509], [8.212, 1.597, 0.347], [4.451, 8.482, 3.503], [9.28, 6.666, 9.015], [1.516, 9.842, 5.843], [9.096, 6.252, 2.317], [3.026, 2.91, 1.937], [5.885, 4.868, 7.493], [9.741, 2.226, 5.967], [3.653, 10.079, 8.66], [3.282, 0.488, 0.496], [8.864, 1.219, 8.801], [5.542, 1.47, 9.768], [8.413, 5.051, 6.718], [1.494, 1.056, 7.238], [7.357, 0.315, 5.209], [0.306, 5.985, 7.076], [10.328, 0.079, 3.79], [1.073, 5.194, 1.875], [2.262, 10.176, 3.18], [5.671, 9.984, 0.263], [2.254, 2.972, 10.381], [1.041, 10.857, 9.492], [1.986, 8.852, 0.049], [6.636, 2.295, 7.033], [1.3, 5.661, 10.192], [10.613, 3.518, 8.624], [7.698, 10.694, 2.534], [8.249, 8.254, 6.33], [4.87, 4.094, 10.39], [5.855, 5.096, 2.091], [5.666, 6.112, 4.701], [4.116, 0.382, 5.944], [10.763, 7.596, 10.982], [10.232, 8.459, 4.112], [10.704, 10.378, 1.299], [3.554, 5.679, 7.652]], "Sn": [[7.117, 6.423, 3.148], [0.692, 3.76, 0.499], [0.299, 6.842, 8.869], [8.267, 1.105, 6.9], [4.763, 3.673, 2.853], [1.665, 9.862, 7.821], [10.861, 9.598, 10.501], [4.106, 2.331, 0.077], [4.197, 7.501, 8.15], [5.703, 3.282, 8.675], [0.43, 9.578, 2.989], [9.127, 2.825, 9.98], [7.534, 5.786, 8.373], [1.717, 6.91, 0.755], [3.782, 9.689, 10.654], [2.143, 5.676, 6.364], [6.653, 1.195, 3.482]]}}, "run_times": ["melt and quench on the learned potential PET-MAD-S 1.6, 6 runs (101 atoms): 7,774 to 11,897 s each on 4 vCPUs (Intel Xeon).", "r²SCAN+rVV10 relaxation in VASP, 6 runs (101 atoms): 590 to 2,194 s each on 16 vCPUs (Intel Xeon).", "r²SCAN response to a field in VASP, 4 runs (101 atoms): 1,513 to 2,432 s each on 16 vCPUs (AMD EPYC, Intel Xeon).", "r²SCAN+rVV10 force constants in VASP, 4 runs (101 atoms): 945 to 1,874 s each on 16 vCPUs (AMD EPYC, Intel Xeon).", "r²SCAN+rVV10 elastic constants in VASP, 6 runs (101 atoms): 1,116 to 2,085 s each on 16 vCPUs (AMD EPYC, Intel Xeon).", "HSE06 levels in VASP, 4 runs (101 atoms): 258 to 405 s each on 16 vCPUs (AMD EPYC, Intel Xeon).", "r²SCAN optical spectrum in VASP, 4 runs (101 atoms): 1,442 to 2,340 s each on 16 vCPUs (AMD EPYC, Intel Xeon)."]}